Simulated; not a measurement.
{"material": "amorphous Zr₆₂Cu₃₈", "nominal_atomic_percent": {"Cu": 38.0, "Zr": 62.0}, "how_its_cells_were_made": "The learned potential PET-MAD-S 1.6 cooled 6 melts of about 100 atoms (starting temperature 1700 to 1900 K) at 13 to 15 K/ps, with its pressure corrected to DFT's, to 45% of their starting temperature, and then to 300 K in a few ps. VASP, in r²SCAN at one k-point, without spin, then relaxed each glass's atoms and volume at 0 K. So fast a quench leaves more disorder than a real glass has, and the composition may really crystallise or unmix.", "cells": 6, "density": {"method": "The volume that VASP's r²SCAN gave after the learned potential's quench.", "known_error": "Against 31 measured amorphous metals it was 3% high on average, and its root-mean-square error in a change was 9%.", "g_per_cm3": 7.13}, "resistivity": {"method": "Calculated by the Kubo–Greenwood formula, in r²SCAN without spin, by our plane-wave PAW DFT code, at 500 eV on a shifted 3×3×3 mesh. The formula's delta function is broadened to a half-width of 0.1 eV at 1/e of its height. The cells' conductivities are averaged over the axes and then over the cells. The structure is VASP's relaxed one, with no thermal motion, so the temperature enters only by the Fermi function. Spin–orbit coupling, localisation beyond the cell, and a real sample's impurities, voids and surfaces are left out.", "known_error": "It narrowly missed our bar on 93 measured amorphous metals with under 40% of Mn, Fe and Co. It was about 10% low on average, and the root-mean-square error of the logarithm was 26% (32% among films), against 53% for one constant. By a split made afterwards, the 71 that are based on transition metals give 21% against 28%, with 83% of clearly different pairs in the right order, where our bar is 85%. All ten that measure over 300 µΩ cm came out at 0.4 to 0.7 of that. Only one of the 93 held nitrogen, and none was a boride or phosphide of an early transition metal.", "numerical_tests": "In tests on other cells, a 4×4×4 mesh moved seven resistivities by −2 to +7%. In PBEsol, 200 atoms moved three glasses' by about 1%, and raised a better conductor's by 19%. Our own sum on VASP's matrix elements agreed within 3% in three cells, in r²SCAN and PBEsol.", "cautions": ["Some of these results are doubtful; see the notes after them."], "at_300_k_microohm_cm": 163.0, "its_standard_error_over_the_cells": 0.7, "by_cell_microohm_cm": {"1": 166.0, "2": 163.0, "3": 164.0, "4": 161.0, "5": 161.0, "6": 162.0}, "at_other_broadenings_microohm_cm": {"0.05 eV": 166.0, "0.2 eV": 159.0, "0.4 eV": 154.0}, "notes_on_the_results": {"cautions": ["In cell 6, the program found no broadening at which the conductivity is level at 300 K.", "Among the checked alloys that were calculated at 100 to 200 µΩ cm, one constant did as well as this method (22%), so a small difference from another such alloy may not be real."]}}, "thermal_conductivity": {"method": "The electrons' part is from the same Kubo–Greenwood sums, in r²SCAN without spin, by our plane-wave PAW DFT code. The vibrations' part is by the harmonic theory of Allen and Feldman, in r²SCAN without spin, by our plane-wave PAW DFT code. That relaxed the atoms of cells 1 and 2 again, and found the force constants by perturbation theory, at 500 eV and Γ with the levels smeared by 0.2 eV. They were interpolated to 4×4×4 wavevectors, and the theory's delta function was given a standard deviation of 0.46 to 0.47 meV. The structure is frozen at every temperature. Anharmonicity and the long free paths of sound waves are left out.", "known_error": "It failed our check on 17 totals from laboratories, with a root-mean-square error of the logarithm of 44%, against 42% for a guess from one resistivity for all. Without one paper's three Fe–Sn films, whose values are indirect, those are 27 and 39%. By a split made afterwards, the seven non-magnetic ones, all bulk glasses of Zr or Pd, give 9 and 15%, but are too few to judge by. The electrons' part has the resistivity's error. In five non-magnetic glasses the vibrations' part was 0.4 to 0.8 of what the measured total leaves after the Wiedemann–Franz law. Only room temperature was compared.", "cautions": ["Some of these results are doubtful; see the notes after them."], "total_at_300_k_w_per_m_k": 5.15, "electrons_part_at_300_k_w_per_m_k": 4.51, "their_lorenz_number_v2_per_k2": 2.45e-08, "vibrations_part_at_300_k_w_per_m_k": 0.64, "total_by_temperature_w_per_m_k": {"100 K": 2.02, "150 K": 2.84, "200 K": 3.62, "250 K": 4.39, "300 K": 5.15, "400 K": 6.7, "500 K": 8.26, "600 K": 9.85}, "notes_on_the_results": {"cautions": ["In cells 1 and 2, some interpolated modes away from Γ are imaginary, and are left out."]}}, "thermopower": {"method": "The same Kubo–Greenwood sums, in r²SCAN without spin, by our plane-wave PAW DFT code.", "known_error": "It isn't converged in the mesh or the broadening, and halving or doubling that flipped its sign in about a third of 270 alloys. In three papers' nine glasses, eight of them based on Ca or Ga, its sign was right, and its root-mean-square error was 4 µV/K, against 6 for guessing zero. It didn't follow their changes with composition.", "at_300_k_microvolt_per_k": 0.4, "its_standard_error_over_the_cells": 0.7, "at_other_broadenings_microvolt_per_k": {"0.05 eV": 0.7, "0.2 eV": 1.3}}, "density_of_states": {"method": "Our sums over the same levels, in r²SCAN without spin, by our plane-wave PAW DFT code, each broadened by exp(−x²/s²) with s = 0.15 eV, and counting both spins.", "known_error": "It wasn't checked against measurements. A measured Sommerfeld coefficient is larger than the bare one, by the electrons' coupling to vibrations and spins.", "at_the_fermi_level_per_ev_and_atom": 0.9, "bare_sommerfeld_coefficient_mj_per_k2_and_mole_of_atoms": 2.1, "by_depth_below_the_fermi_level_per_ev_and_atom": {"0.5 eV": 1.05, "1 eV": 1.0, "1.5 eV": 0.78, "2 eV": 0.68, "2.5 eV": 0.73, "3 eV": 1.88, "3.5 eV": 2.78, "4 eV": 2.49, "4.5 eV": 0.76, "5 eV": 0.28, "5.5 eV": 0.18, "6 eV": 0.13, "6.5 eV": 0.11, "7 eV": 0.06, "7.5 eV": 0.01, "8 eV": 0.0}}, "thermodynamics": {"method": "Our harmonic sums over the modes of cells 1 and 2, in r²SCAN without spin, by our plane-wave PAW DFT code, at constant volume and with no part for electrons or spins.", "known_error": "They weren't checked against measurements. They leave out anharmonicity, expansion, the glass transition and the configurational entropy.", "heat_capacity_j_per_g_k": {"100 K": 0.22, "150 K": 0.263, "200 K": 0.281, "250 K": 0.291, "300 K": 0.296, "400 K": 0.301, "500 K": 0.304, "600 K": 0.305}, "vibrational_entropy_at_300_k_j_per_k_and_mole_of_atoms": 38.1, "zero_point_energy_mev_per_atom": 25.8}, "run_times": ["r²SCAN ground state and Kubo–Greenwood sums in our DFT code, 6 runs (100 atoms): 340 to 389 s each on 16 vCPUs (AMD EPYC).", "r²SCAN relaxation, perturbation theory and Allen–Feldman sums in our DFT code, 2 runs (100 atoms): 3,735 to 4,300 s each on 16 vCPUs (AMD EPYC)."]}